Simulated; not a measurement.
{"material": "amorphous SiO₂/largely crystalline HfO₂ with an oxide layer of Rb", "family": "dipole layers between amorphous silica and largely crystalline hafnia", "design": {"dopant": "Rb", "codopant": null, "share": 50}, "added_cations_1e14_per_cm2": {"Rb": 7.26}, "method": "Learned potentials made this structure. NEP89 quenched the two films, and PET-MAD relaxed them, and then, with every mass set to 25 u, melted the middle of the stack at 5000 K, held it at 3200 K for 4.5 ps, cooled it to 1400 K in 9 ps and then to 100 K, and relaxed it. r²SCAN at 500 eV (PAW, Γ point, dipole correction) then relaxed it for up to 12 steps, towards 0.12 eV/Å. Atoms tagged 0 stayed where the potentials put them, and those tagged 2 moved as one body. The undoped stacks' and crystalline oxides' values were calculated beforehand in the DFT code, with the same PAW files. A threshold shift is the vacuum step of a blank, which is the same stack with a layer of HfO₂, less this stack's.", "check_against_measurements": "This method missed its check: for six elements, differences between mean shifts were 0.32 V off, where 0.25 was allowed and predicting no change gives 0.44. That supports a large change's direction, and not its size. The other quantities are unchecked. No measured shift was compared for Rb.", "limits": "There is no silicon channel, gate metal or fixed charge, and the layer was put at the interface by hand. The potentials have no explicit long-range electrostatics. PET-MAD's energies favour large dipoles more than r²SCAN's do, so it probably exaggerates differences between layers. The slab's free faces can set its gap. The melt's height is fixed by an assumed volume for each oxide, which the added thickness mostly repeats.", "note": "This is one small glass. Its step scatters from glass to glass by 0.6 to 1.2 V, depending on the layer, so only the mean of many is a prediction. A state's shares are as the DFT code divides it among the atoms, and another division would give other shares.", "zero_of_the_shifts": "The blank only adds HfO₂ to HfO₂, which should shift nothing, yet its vacuum step lies 0.26 ± 0.05 V from that of the stack with no layer, for an unknown cause. So the zero of these shifts is unsure by about that much, and those from the blank were mostly more negative than the measured ones.", "threshold_shift_of_all_cells_V": {"mean": -2.166, "standard_error": 0.126, "cells": 112, "mean_from_the_stack_with_no_layer": -1.906}, "r2SCAN": {"vacuum_step_hafnia_less_silica_eV": 2.579, "slab_gap_eV": 1.577, "highest_filled_state_shares": {"O": 0.95, "Si": 0.0, "Hf": 0.05, "Rb": 0.0}, "lowest_empty_state_shares": {"O": 0.66, "Si": 0.2, "Hf": 0.0, "Rb": 0.14}, "threshold_shift_V": -3.945, "largest_force_left_eV_per_angstrom": 0.35, "dopants": {"Rb": {"effective_coordination_number": 3.63, "oxygen_bond_angstrom": 2.761, "share_of_its_oxygens_on_Si": 0.4, "share_of_its_oxygens_on_Hf": 0.7}}, "Si_O_Si_bridges": 45, "oxygens_on_one_Si": 6, "O_O_bonds": 0}, "structure_from_the_learned_potentials": {"cell_angstrom": [10.5, 10.5, 30.0], "elements": "O O O O O Si Si O Si Si Si Si O O O O O O Si O O O Si O Si Si O Si Si O O O O O O Si O O O O Si O O O O Si Si Si O O O Si Si Si O O O O O O O Si O O O Si O O Si Si O O Hf O O O Hf Hf O O O O Hf O O Hf O O Hf O Hf O O O Hf O O O O O Hf Hf O O O O O O O Hf O O O O O O O Hf Hf Hf Hf O O O O O Hf O O Hf Hf O O Hf Hf O O Hf Hf O Hf Hf O O Rb O Rb Rb O O Rb Rb Rb Rb Rb O", "tags": "000111011101001011000011101100111010001100010100101011000010011110001111122112112121112111222211122221122222211211121122211122222212112112111221111111111111", "positions_angstrom": [[0.65, 7.372, 8.897], [7.923, 1.244, 9.126], [8.606, 9.774, 6.112], [2.382, 3.316, 13.188], [3.198, 9.778, 10.752], [8.128, 6.498, 10.154], [7.054, 9.508, 6.555], [7.164, 6.273, 11.423], [8.332, 2.75, 9.377], [6.922, 5.832, 12.991], [3.577, 5.791, 7.488], [4.218, 9.086, 11.771], [9.646, 9.429, 8.42], [1.666, 3.479, 5.56], [9.006, 7.865, 10.433], [0.365, 2.667, 7.659], [1.025, 4.715, 10.885], [3.257, 5.759, 11.512], [6.63, 6.561, 7.29], [2.725, 1.775, 7.182], [2.504, 6.864, 6.888], [7.392, 6.573, 8.735], [2.903, 2.493, 11.977], [1.853, 1.214, 11.676], [7.663, 3.17, 12.127], [6.426, 0.661, 8.863], [5.706, 0.649, 10.296], [10.04, 4.117, 10.862], [10.016, 9.482, 6.852], [9.395, 3.806, 5.788], [9.838, 2.774, 9.995], [9.21, 5.309, 10.182], [4.982, 7.818, 11.06], [0.58, 0.2, 6.669], [7.099, 1.628, 12.454], [1.262, 1.297, 7.672], [8.175, 3.65, 8.101], [7.003, 2.709, 5.861], [7.329, 3.33, 10.551], [5.302, 6.16, 13.208], [0.353, 3.848, 6.512], [1.536, 0.612, 9.1], [5.041, 6.431, 7.579], [4.448, 1.962, 12.263], [3.737, 4.37, 6.742], [4.276, 6.799, 12.148], [5.783, 1.675, 6.171], [3.136, 2.977, 6.177], [9.273, 3.638, 12.286], [4.432, 2.27, 5.444], [5.317, 10.05, 12.517], [7.929, 3.869, 6.514], [2.592, 4.807, 10.368], [1.765, 0.035, 10.566], [6.676, 9.743, 8.128], [6.801, 7.912, 6.386], [5.627, 1.62, 7.805], [6.175, 0.134, 5.729], [7.919, 6.508, 13.975], [0.434, 5.36, 7.129], [0.163, 8.031, 6.435], [10.25, 8.529, 9.609], [0.562, 9.416, 10.739], [6.854, 4.172, 13.077], [3.461, 8.078, 12.87], [0.928, 6.899, 7.342], [2.892, 5.455, 8.919], [7.207, 5.324, 6.404], [5.668, 1.022, 11.865], [1.689, 3.846, 17.036], [3.114, 3.292, 10.535], [0.187, 3.186, 17.118], [9.998, 2.289, 18.851], [1.47, 0.193, 22.544], [10.214, 8.298, 24.554], [8.01, 6.339, 18.822], [6.707, 7.821, 19.318], [3.218, 1.61, 23.027], [10.424, 9.39, 20.345], [3.352, 1.413, 20.865], [6.719, 0.24, 24.498], [2.092, 4.483, 18.486], [10.216, 6.858, 23.03], [8.413, 8.932, 18.748], [4.891, 6.674, 18.905], [8.598, 5.175, 20.302], [4.966, 7.973, 22.74], [3.277, 9.402, 20.828], [1.547, 0.166, 20.392], [6.604, 1.405, 20.962], [4.967, 9.446, 24.128], [8.478, 5.445, 22.544], [3.217, 0.241, 24.5], [8.464, 7.971, 22.742], [3.332, 2.787, 19.189], [10.265, 0.361, 17.816], [2.877, 2.699, 16.965], [6.713, 8.299, 24.556], [4.966, 2.724, 22.736], [6.718, 5.489, 24.499], [4.967, 4.196, 24.127], [1.41, 5.461, 20.293], [0.056, 8.235, 16.376], [10.22, 5.49, 24.504], [3.217, 5.491, 24.502], [3.218, 8.301, 24.554], [8.478, 0.193, 22.544], [1.469, 5.443, 22.544], [10.219, 0.239, 24.502], [0.039, 8.927, 18.187], [8.147, 1.199, 18.962], [8.467, 2.722, 22.742], [3.233, 6.648, 20.927], [2.032, 9.53, 18.618], [1.517, 7.046, 18.946], [1.466, 7.971, 22.743], [6.608, 6.683, 20.949], [3.286, 8.008, 19.425], [3.215, 6.861, 23.029], [6.714, 6.86, 23.03], [1.467, 9.446, 24.129], [8.332, 3.647, 18.725], [6.772, 4.153, 20.756], [10.394, 4.085, 20.022], [4.972, 0.197, 22.543], [10.219, 3.049, 24.551], [8.467, 9.445, 24.129], [6.715, 3.05, 24.553], [1.47, 2.722, 22.74], [1.469, 4.195, 24.129], [8.588, 10.319, 20.402], [3.219, 3.049, 24.553], [10.113, 1.351, 20.828], [4.98, 5.263, 20.407], [6.716, 1.612, 23.028], [10.176, 6.447, 20.926], [4.999, 1.397, 18.85], [8.47, 4.195, 24.128], [5.027, 0.033, 20.415], [6.768, 9.36, 20.687], [6.677, 2.682, 19.392], [10.218, 1.608, 23.027], [4.968, 5.446, 22.542], [3.222, 4.165, 20.657], [9.219, 5.639, 16.568], [5.098, 3.909, 18.824], [8.361, 8.965, 12.926], [4.412, 4.022, 15.167], [5.018, 9.146, 18.787], [1.533, 1.798, 19.178], [7.816, 10.436, 16.662], [0.777, 5.816, 13.584], [0.808, 1.795, 14.886], [2.586, 7.217, 16.31], [3.592, 0.175, 16.821], [1.73, 4.842, 15.783]]}, "structure_after_r2SCAN": {"cell_angstrom": [10.5, 10.5, 30.0], "elements": "O O O O O Si Si O Si Si Si Si O O O O O O Si O O O Si O Si Si O Si Si O O O O O O Si O O O O Si O O O O Si Si Si O O O Si Si Si O O O O O O O Si O O O Si O O Si Si O O Hf O O O Hf Hf O O O O Hf O O Hf O O Hf O Hf O O O Hf O O O O O Hf Hf O O O O O O O Hf O O O O O O O Hf Hf Hf Hf O O O O O Hf O O Hf Hf O O Hf Hf O O Hf Hf O Hf Hf O O Rb O Rb Rb O O Rb Rb Rb Rb Rb O", "tags": "000111011101001011000011101100111010001100010100101011000010011110001111122112112121112111222211122221122222211211121122211122222212112112111221111111111111", "positions_angstrom": [[0.65, 7.372, 8.897], [7.923, 1.244, 9.126], [8.606, 9.774, 6.112], [2.247, 3.284, 13.253], [3.224, 9.807, 10.697], [8.126, 6.524, 10.166], [7.054, 9.508, 6.555], [7.147, 6.269, 11.399], [8.314, 2.759, 9.395], [6.925, 5.93, 12.99], [3.577, 5.791, 7.488], [4.228, 9.114, 11.737], [9.646, 9.429, 8.42], [1.666, 3.479, 5.56], [9.0, 7.881, 10.432], [0.365, 2.667, 7.659], [1.01, 4.764, 10.865], [3.283, 5.764, 11.512], [6.63, 6.561, 7.29], [2.725, 1.775, 7.182], [2.504, 6.864, 6.888], [7.392, 6.573, 8.735], [2.838, 2.498, 12.049], [1.827, 1.197, 11.684], [7.623, 3.233, 12.128], [6.426, 0.661, 8.863], [5.7, 0.702, 10.29], [10.033, 4.146, 10.846], [10.016, 9.482, 6.852], [9.395, 3.806, 5.788], [9.829, 2.805, 9.971], [9.199, 5.326, 10.149], [4.956, 7.831, 11.024], [0.58, 0.2, 6.669], [7.046, 1.704, 12.469], [1.262, 1.297, 7.672], [8.175, 3.65, 8.101], [7.003, 2.709, 5.861], [7.297, 3.352, 10.538], [5.317, 6.266, 13.213], [0.353, 3.848, 6.512], [1.536, 0.612, 9.1], [5.041, 6.431, 7.579], [4.393, 1.976, 12.275], [3.737, 4.37, 6.742], [4.258, 6.842, 12.157], [5.783, 1.675, 6.171], [3.136, 2.977, 6.177], [9.246, 3.645, 12.244], [4.432, 2.27, 5.444], [5.299, 10.085, 12.5], [7.929, 3.869, 6.514], [2.59, 4.818, 10.395], [1.779, 0.038, 10.572], [6.676, 9.743, 8.128], [6.801, 7.912, 6.386], [5.627, 1.62, 7.805], [6.175, 0.134, 5.729], [7.922, 6.632, 13.959], [0.434, 5.36, 7.129], [0.163, 8.031, 6.435], [10.247, 8.528, 9.624], [0.596, 9.399, 10.723], [6.877, 4.265, 13.088], [3.45, 8.14, 12.839], [0.928, 6.899, 7.342], [2.892, 5.455, 8.919], [7.207, 5.324, 6.404], [5.633, 1.064, 11.876], [1.423, 5.216, 17.017], [3.054, 3.293, 10.588], [-0.087, 4.571, 17.015], [9.626, 3.778, 18.87], [1.092, 1.694, 22.559], [9.837, 9.8, 24.569], [7.628, 7.831, 18.82], [6.334, 9.321, 19.341], [2.84, 3.111, 23.043], [10.057, 10.887, 20.331], [2.988, 2.896, 20.872], [6.341, 1.741, 24.514], [1.716, 5.925, 18.46], [9.838, 8.359, 23.046], [8.022, 10.44, 18.746], [4.518, 8.159, 18.893], [8.218, 6.7, 20.332], [4.588, 9.474, 22.756], [2.883, 10.894, 20.807], [1.179, 1.655, 20.42], [6.252, 2.878, 20.978], [4.589, 10.947, 24.144], [8.1, 6.946, 22.56], [2.839, 1.742, 24.516], [8.086, 9.472, 22.758], [2.958, 4.245, 19.245], [9.85, 1.834, 17.818], [2.602, 4.066, 17.057], [6.335, 9.8, 24.572], [4.589, 4.225, 22.752], [6.34, 6.99, 24.515], [4.589, 5.697, 24.143], [1.032, 6.952, 20.293], [-0.448, 9.778, 16.355], [9.842, 6.991, 24.519], [2.839, 6.992, 24.517], [2.84, 9.802, 24.57], [8.1, 1.694, 22.56], [1.091, 6.944, 22.56], [9.841, 1.74, 24.517], [-0.369, 10.418, 18.229], [7.786, 2.7, 19.004], [8.089, 4.223, 22.757], [2.856, 8.151, 20.906], [1.663, 11.037, 18.544], [1.124, 8.53, 18.924], [1.088, 9.472, 22.759], [6.24, 8.167, 20.949], [2.901, 9.502, 19.407], [2.838, 8.362, 23.045], [6.337, 8.361, 23.046], [1.089, 10.947, 24.145], [7.947, 5.128, 18.659], [6.406, 5.649, 20.772], [9.995, 5.591, 19.985], [4.594, 1.698, 22.559], [9.841, 4.55, 24.567], [8.089, 10.946, 24.145], [6.337, 4.551, 24.568], [1.092, 4.222, 22.756], [1.092, 5.696, 24.144], [8.203, 11.822, 20.448], [2.841, 4.55, 24.569], [9.729, 2.844, 20.824], [4.594, 6.764, 20.44], [6.338, 3.113, 23.044], [9.801, 7.937, 20.919], [4.673, 2.89, 18.879], [8.092, 5.696, 24.144], [4.665, 1.518, 20.454], [6.392, 10.842, 20.71], [6.323, 4.181, 19.438], [9.84, 3.109, 23.043], [4.59, 6.947, 22.558], [2.831, 5.662, 20.66], [8.981, 6.915, 16.75], [4.724, 5.403, 18.852], [8.952, 9.169, 13.908], [4.585, 5.982, 16.323], [4.655, 10.635, 18.81], [1.144, 3.287, 19.217], [7.378, 12.023, 16.728], [0.491, 5.461, 13.687], [0.597, 2.289, 15.568], [2.05, 8.714, 16.271], [3.612, 1.63, 16.819], [1.651, 6.222, 15.794]]}, "run_times": ["melt and quench of 2 cells with the learned potential PET-MAD, 64 runs (156 atoms): 2,021 to 5,232 s each on 4 vCPUs (AMD EPYC, Intel Xeon).", "r²SCAN relaxation, 121 runs (156 atoms): 140 to 1,164 s each on 16 vCPUs (AMD EPYC, Intel Xeon).", "HSE06 single point, 4 runs (156 atoms): 389 to 1,005 s each on 16 vCPUs (AMD EPYC, Intel Xeon)."]}